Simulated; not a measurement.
{"formula": "C2H8Mn2N2Se2", "space_group": "Pbca", "property": "band gap", "method": {"name": "HSE06, without phonons or spin–orbit coupling", "program": "dft", "known_error": "In our tests on eight chalcogenides of divalent manganese, HSE06 missed the measured gap by 0.3 eV on average, and was about 1 eV too narrow in the one oxide."}, "notes": ["Excitations within a partly filled d shell can absorb light far below this gap.", "Coordinates of k are in the reciprocal axes of the conventional cell.", "The remaining notes are on the crystal's structure and ground state.", "A non-collinear magnetic order, of which none was calculated, may be lower.", "r²SCAN+rVV10 can choose the wrong magnetic order, or give one to a crystal that really has none."], "structure": {"cell": {"a": 6.566, "b": 17.545, "c": 6.613}, "sites": [["N", "8c", 0.0159, 0.1071, 0.038], ["H", "8c", 0.0449, 0.1093, 0.1899], ["H", "8c", 0.0433, 0.0339, 0.7907], ["H", "8c", 0.1374, 0.617, 0.4765], ["H", "8c", 0.2267, 0.0201, 0.9823], ["Mn", "8c", 0.1572, 0.2031, 0.8866], ["C", "8c", 0.065, 0.0316, 0.9548], ["Se", "8c", 0.0275, 0.1747, 0.5381]], "relaxed_in": "r²SCAN+rVV10", "starting_structure": "a measured one from the Crystallography Open Database"}, "values": {"band_gap_eV": 3.82, "gap_type": "indirect", "valence_top_at": "zone-boundary point k = (0, 0, 0.5)", "conduction_bottom_at": "Γ", "least_direct_gap_eV": 3.99, "least_direct_gap_at": "zone-boundary point k = (0, 0.5, 0.5)"}, "ground_state": {"method": "r²SCAN+rVV10", "program": "dft", "energy_above_hull_meV_per_atom": 59, "band_gap_eV": 2.65, "magnetic_order": "antiferromagnetic"}, "run_times": {"this_property": ["HSE06 single point with band energies (64 atoms, 12 k-points, bands at 6 k-points, spin-polarised): 75 s on 32 vCPUs (AMD EPYC)."]}}